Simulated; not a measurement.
{"formula": "BaSrHf2O6", "space_group": "I-42m", "property": "surface energy and band edges", "of": {"face": "(1 0 1)", "termination": "half a plane of BaO, with O at 0.23 Å beneath it as cut"}, "method": {"name": "r²SCAN on a slab, with HSE06 for the band edges that are marked so", "program": "dft", "known_error": "In our tests on ten faces, ionisation energies were on average 0.4 eV off in HSE06 and 0.8 in r²SCAN, and up to 1.1 and 1.7 too low (MgO), and seven faces' affinities 0.3 and 0.4 eV off on average, and up to 0.9 and 1.2; the surface energy is untested."}, "notes": ["The band edges are the crystal's own, and leave out the face's states in the gap.", "The cut leaves half of one plane on each side, and a face that ends in a whole plane can have very different values.", "The cut breaks 16.9 Ba–O (2.78 to 3.11 Å), 10.1 Hf–O (2.08 Å) and 3.4 Sr–O (2.91 Å) bonds per nm², besides 6.8 Sr–O (3.21 Å) contacts, for the two new faces together.", "The slab is bare and stoichiometric. A learned potential (PET-OMat) chose its cut and starting positions, from which r²SCAN relaxed it, with its middle held. A reconstruction may have been missed.", "The values leave out spin–orbit coupling.", "The remaining notes are on the crystal's structure and ground state.", "The gap in r²SCAN is typically 20 to 30% too narrow, by our tests."], "caution": "Some of these results are doubtful; see the notes after them.", "values": {"surface_energy_J_per_m2": 1.66, "ionisation_energy_eV": 6.21, "electron_affinity_eV": 1.71, "ionisation_energy_hse06_eV": 6.92, "electron_affinity_hse06_eV": 1.42, "gap_at_face_eV": 3.99, "filled_surface_states_above_valence_top_eV": 0.51, "tensile_surface_stress_averaged_over_directions_N_per_m": -0.1, "outer_atoms_move_out_from_slab_middle_A": {"Ba": 0.22, "O": -0.27}}, "structure": {"cell": {"a": 5.824, "c": 8.34}, "sites": [["Ba", "2a", 0, 0, 0], ["Sr", "2b", 0, 0, 0.5], ["Hf", "4d", 0, 0.5, 0.25], ["O", "4c", 0, 0.5, 0], ["O", "8i", 0.212, 0.212, 0.2595]], "relaxed_in": "r²SCAN", "starting_structure": "a calculated one from the Alexandria database", "slab": {"atoms": 100, "thickness_A": 23.9, "surface_cell": {"a": 5.82, "b": 10.17, "gamma": 90.0}}}, "ground_state": {"method": "r²SCAN", "program": "dft", "energy_above_hull_meV_per_atom": 14, "magnetic_order": "none"}, "notes_on_the_results": {"notes": ["Relaxing moves O atoms by up to 1.7 Å, so the values are of a face that has rearranged, and may no longer end as it was cut."]}, "run_times": {"this_property": ["The learned potential PET-OMat, first guess at the structure, which DFT may not use (10 atoms): 9 s on 4 vCPUs (AMD EPYC).", "The learned potential PET-OMat, screening and relaxations of candidate slabs, 3 runs (at most 128 atoms): from 50 s (1 face) to 6.0 min (12 faces) on 16 vCPUs, summing to 8.1 min.", "r²SCAN single point, 7 runs (cell with vacuum): from 19 s (50 atoms, 16 k-points) to 73 s (100 atoms, 8 k-points) on 16 vCPUs (AMD EPYC), summing to 3.9 min.", "r²SCAN single point, 7 runs: from 12 s (10 atoms, 96 k-points) to 46 s (30 atoms, 16 k-points, cell with vacuum) on 4 vCPUs (AMD EPYC), summing to 3.3 min.", "r²SCAN relaxation in a fixed cell, 6 runs (cell with vacuum): from 17 s (30 atoms, 9 k-points, 6 steps) to 88 s (100 atoms, 6 k-points, 7 steps) on 16 vCPUs (AMD EPYC), summing to 4.3 min.", "r²SCAN single point with band energies, 3 runs (cell with vacuum): from 47 s (50 atoms, 16 k-points, bands at 24 k-points) to 3.8 min (100 atoms, 8 k-points, bands at 18 k-points) on 16 vCPUs (AMD EPYC), summing to 5.7 min.", "r²SCAN single point with band energies (10 atoms, 75 k-points, bands at 1 k-point): 7 s on 4 vCPUs (AMD EPYC).", "HSE06 single point with band energies (10 atoms, 75 k-points, bands at 3 k-points): 16 s on 16 vCPUs (AMD EPYC).", "HSE06 single point, 3 runs (cell with vacuum): from 41 s (30 atoms, 9 k-points) to 2.9 min (60 atoms, 6 k-points) on 16 vCPUs (AMD EPYC), summing to 4.4 min.", "Together these used 7.3 vCPU-hours.", "These runs were for 3 cuts of its faces together."]}}